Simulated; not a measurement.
{"formula": "K3TeS2", "space_group": "P-62m", "property": "refractive index and optical absorption", "method": {"name": "r²SCAN+rVV10 by independent particles, moved to HSE06's gap, without excitons, local fields, phonons or spin–orbit coupling", "program": "dft", "known_error": "In our tests on 54 crystals with direct gaps over 1.2 eV, it missed the refractive index measured below the gap by 3% on average, while Abbe numbers were about a quarter too high, and absorption near the edge was often only half the measured."}, "notes": ["Local fields, which are strong in a molecule or a molecular ion, would lower the index most along its bonds, and can halve the birefringence. If p, d or f levels of Te form a band edge, spin–orbit coupling mixes them, which can brighten a weak or forbidden transition, though not one that parity forbids, and can shrink the spread between polarisations.", "The onsets share the error of HSE06's gap. In our tests on 150 semiconductors to which it gave 1 to 4 eV, HSE06 missed the measured gap by 0.3 eV on average, and was up to about 1 eV too narrow in ionic ones.", "The remaining notes are on the crystal's structure and ground state.", "Without spin–orbit coupling, a narrow gap in r²SCAN+rVV10 of a compound of Sb, Te, Hg or Tl can be too wide as well as too narrow.", "With spin–orbit coupling a gap in r²SCAN+rVV10 is usually too narrow, so it needn't be nearer the real one than the gap without."], "caution": "Some of these results are doubtful; see the notes after them.", "structure": {"cell": {"a": 8.802, "c": 6.115}, "sites": [["K", "3f", 0.34, 0, 0], ["K", "3g", 0.6248, 0, 0.5], ["Te", "2e", 0, 0, 0.2739], ["S", "4h", "1/3", "2/3", 0.1759]], "relaxed_in": "r²SCAN+rVV10", "starting_structure": "a calculated one from the Open Quantum Materials Database"}, "values": {"refractive_index_at_long_wavelengths": 2.02, "electronic_permittivity": 4.07, "refractive_index_at_589_nm": 2.28, "refractive_index_at_589_nm_by_polarisation": {"across c": 1.83, "along c": 2.99}, "birefringence_at_long_wavelengths": 0.669, "birefringence_at_589_nm": 1.164, "abbe_number": null, "onset_of_direct_absorption_at_1_per_μm_eV": 2.66, "onset_above_band_gap_eV": 1.56, "onset_of_direct_absorption_at_10_per_μm_eV": 2.69, "direct_absorption_at_589_nm_per_μm": 0.089, "efficiency_of_an_ideal_solar_cell_0.5_μm_thick_by_direct_absorption_percent": 4.4}, "ground_state": {"method": "r²SCAN+rVV10", "program": "dft", "energy_above_hull_meV_per_atom": 42, "magnetic_order": "none"}, "notes_on_the_results": {"notes": ["Every transition is moved up by 0.61 eV, which makes the least direct gap 1.84 eV, as in HSE06. The band gap in HSE06 is 1.10 eV, and without phonons nothing is absorbed between the two.", "The transition across r²SCAN+rVV10's least direct gap, at A, is forbidden or nearly so: its Kane energy 2|p|²/m is under 0.01 eV. The first transition at that point whose mean Kane energy is 1 eV or more lies 0.87 eV higher.", "Direct absorption that is under 1 per μm, but can still matter in a thick piece, begins at the least direct gap of 1.84 eV.", "Some polarisation reaches 1 per μm at 2.16 eV, but from 2.24 to 2.65 eV none does, and only at 2.67 eV do they all. By axis, it is first reached at 2.66 eV across c and 2.16 eV along c. In between, the strongest absorption falls back to 0.08 per μm, at 2.53 eV.", "Up to 9 eV, the mean ε₂, smoothed by 0.1 eV, has peaks of 7.1 at 2.8 eV, 1.4 at 4.6 eV, 5.8 at 6.2 eV and 5.9 at 6.9 eV.", "Light of 589 nm lies above the direct gap, so the index there is the real part of a complex one, which we haven't tested and which can change fast with the wavelength. The mean index rises by 0.5436 from 656 to 486 nm, for an Abbe number of 2.4, which doesn't count, since the crystal absorbs at or near those wavelengths.", "Sunlight (AM1.5G) offers 44.2 mA/cm² above the band gap of 1.10 eV, of which a film 500 nm thick on a mirror, with no reflection at its front, absorbs 6.4 by direct transitions. With only the radiative loss of a perfect absorber with that gap, a film's efficiency would be 4.4%. With so indirect a gap a real film also absorbs with a phonon's help, as silicon does, and could be far more efficient.", "Spin–orbit coupling, which is left out, narrows the band gap by 0.22 eV, but hardly changes the least direct one.", "A weaker band lies below the main absorption, and the onset at 1 per μm may be either's."]}, "run_times": {"this_property": ["HSE06 single point with band energies (12 atoms, 45 k-points, bands at 4 k-points): 19 s on 16 vCPUs (AMD EPYC).", "r²SCAN+rVV10 single point with independent-particle optics (12 atoms, 96 k-points, 126 bands, k·p interpolation between the k-points): 85 s on 4 vCPUs (Intel Xeon).", "r²SCAN+rVV10 single point with independent-particle optics (12 atoms, 96 k-points, 1 k-point for the optics, 21 empty bands): 35 s on 4 vCPUs (Intel Xeon).", "Together these used 13 vCPU-minutes."]}}